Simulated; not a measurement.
{"formula": "TaTeO5", "space_group": "P1", "property": "surface energy and band edges", "of": {"face": "(0 1 1)", "terminations": ["O, with Te at 0.46 Å beneath it as cut", "O, with Ta at 0.59 Å beneath it as cut"]}, "method": {"name": "r²SCAN on a slab", "program": "dft"}, "notes": ["The cut parts a slightly buckled plane of atoms, and a face that ends in the whole plane can have very different values.", "The cut breaks 8.3 Te–O (1.88 to 2.23 Å) and 5.6 Ta–O (1.94 to 2.45 Å) bonds per nm², for the two new faces together.", "The slab's two sides differ, so its energy and stress are their means, and any pair of numbers is in the order of the terminations.", "The slab is bare and stoichiometric. A learned potential (PET-OMat) chose its cut.", "The values leave out spin–orbit coupling.", "The remaining notes are on the crystal's structure and ground state.", "The gap in r²SCAN is typically 20 to 30% too narrow, by our tests."], "caution": "Some of these results are doubtful; see the notes after them.", "structure": {"cell": {"a": 4.83, "b": 5.51, "c": 7.335, "alpha": 69.7, "beta": 73.77, "gamma": 76.38}, "sites": [["Ta", "1a", 0, 0, 0], ["Ta", "1a", 0.0314, 1.002, 0.5026], ["Te", "1a", 0.4866, 0.5218, 0.7205], ["Te", "1a", 0.5301, 0.506, 0.2197], ["O", "1a", 0.1669, 0.6626, 0.1496], ["O", "1a", 0.1944, 0.8272, 0.7694], ["O", "1a", 0.206, 0.2958, 0.8259], ["O", "1a", 0.3372, 0.2081, 0.3904], ["O", "1a", 0.3469, 0.6736, 0.4727], ["O", "1a", 0.6279, 0.3913, 0.9635], ["O", "1a", 0.6537, 0.8955, 0.0303], ["O", "1a", 0.7609, 0.7517, 0.6135], ["O", "1a", 0.7664, 0.2618, 0.6134], ["O", "1a", 0.9585, 0.0853, 0.2426]], "relaxed_in": "r²SCAN", "starting_structure": "a calculated one from the Alexandria database", "slab": {"atoms": 70, "thickness_A": 24.1, "surface_cell": {"a": 4.83, "b": 7.49, "gamma": 95.8}}}, "values": {"mean_surface_energy_J_per_m2": null, "ionisation_energy_eV": null, "electron_affinity_eV": null}, "ground_state": {"method": "r²SCAN", "program": "dft", "energy_above_hull_meV_per_atom": 64, "magnetic_order": "none"}, "notes_on_the_results": {"notes": ["As cut, the slab has an electric field inside, from a polar cut or from charge that passes between its sides, and it wasn't relaxed. Another termination of this face needn't have one. Such a field tilts a slab's levels, and makes its energy depend on its thickness. So its figures are unreliable, and none is given as a value."], "on_the_method": {"known_error": "None applies, since it gives no value."}}, "run_times": {"this_property": ["The learned potential PET-OMat, first guess at the structure, which DFT may not use (14 atoms): 18 s on 4 vCPUs (AMD EPYC).", "The learned potential PET-OMat, screening and relaxations of candidate slabs, 6 runs (at most 128 atoms): from 2.5 min (1 face) to 11 min (14 faces) on 16 vCPUs, summing to 30 min.", "r²SCAN single point, 29 runs: from 9 s (14 atoms, 220 k-points) to 7.8 min (70 atoms, 96 k-points, cell with vacuum) on 16 vCPUs, summing to 74 min.", "r²SCAN single point, 5 runs (14 atoms): from 20 s (81 k-points) to 28 s (80 k-points) on 4 vCPUs (Intel Xeon), summing to 2.0 min.", "r²SCAN relaxation in a fixed cell, 5 runs (cell with vacuum): from 31 s (56 atoms, 6 k-points, 9 steps) to 11 min (84 atoms, 25 k-points, 13 steps) on 16 vCPUs, summing to 21 min.", "r²SCAN single point with band energies, 2 runs (84 atoms, bands at 20 k-points, cell with vacuum): 1.8 min (20 k-points) and 7.9 min (56 k-points) on 16 vCPUs.", "r²SCAN single point with band energies (14 atoms, 60 k-points, bands at 1 k-point): 23 s on 4 vCPUs (Intel Xeon).", "HSE06 single point with band energies (14 atoms, 60 k-points, bands at 5 k-points): 47 s on 16 vCPUs (Intel Xeon).", "HSE06 single point (56 atoms, 6 k-points, cell with vacuum): 66 s on 16 vCPUs (AMD EPYC).", "Together these used 37 vCPU-hours.", "These runs were for 7 cuts of its faces together."]}}